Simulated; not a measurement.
{"formula": "Ni4ZnIn", "space_group": "C2/m", "property": "Bader charges", "method": {"name": "r²SCAN, with Bader's analysis of the density", "program": "our DFT code", "known_error": "In our tests on over 100 crystals, our DFT code's and VASP's mean charges of an element differed by 0.01 e in the median, and by about 0.3 e at most, in perchlorates, where our DFT code's match a calculation with all the electrons."}, "notes": ["A Bader charge is not an oxidation state: in a salt it's usually smaller, and in an alloy it also counts how the atoms share the space.", "Our own script averages the atoms' charges, and gives any maximum of the density on a bond between two like atoms of a non-metal or metalloid to those atoms.", "Electrons between the atoms, as in an electride, count as an atom's unless the density has a maximum there."], "structure": {"cell": {"a": 8.293, "b": 3.489, "c": 5.4, "beta": 108.74}, "sites": [["Ni", "4i", 0.3273, 0, 0.1503], ["Ni", "4i", 0.3324, 0, 0.6825], ["Zn", "2a", 0, 0, 0], ["In", "2c", 0, 0, 0.5]], "relaxed_in": "r²SCAN", "starting_structure": "a calculated one from the Alexandria database"}, "values": {"mean_charges_e": {"Ni": -0.17, "Zn": 0.23, "In": 0.45}, "mean_basin_volumes_Å3": {"Ni": 12.0, "Zn": 11.3, "In": 14.7}}, "ground_state": {"method": "r²SCAN", "program": "our DFT code", "energy_above_hull_meV_per_atom": 112, "magnetic_order": "none"}, "run_times": {"this_property": ["Our DFT code, r²SCAN single point with Bader charges (6 atoms, 1,280 k-points): 37 s on 4 vCPUs (AMD EPYC)."]}}